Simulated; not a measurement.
{"series": "A molecule breaks one of a surface atom's bonds (the etchant: H₂O; the proton's relay: none; the surface: Ge(100)-(2×1), with one H on each dimer atom; the site: 1; the bond: to *Ge (a back bond); the atom's bonds to the solid: 3)", "what_changes": "the atom's end groups", "about": "These values are gathered from the members' own records, and the series may have further members that aren't given here. A pair of members is compared in the methods that have both. The methods disagree on it if two put it in opposite orders, each by more than any stated margin, and it's otherwise too close to tell if one is within that margin. Signs are counted likewise. A percentage is null where the mean size is within the margin. Agreement between methods doesn't show that they're right.", "quantities": [{"quantity": "the barrier from the lowest earlier minimum on the surface to the saddle, in eV", "methods_and_checks": ["Plane-wave PAW DFT on slabs in VASP 6.6.1, with no zero-point terms. A learned potential proposed the structures, r²SCAN+rVV10 converged them, and any other method is a single point on those. Where 17 saddles from the same search were set against experiments, mostly for small molecules on silicon and metals, r²SCAN+rVV10's energy from the gas was off by 0.38 eV on average (70% of their mean size), and too low in 16. Against seven measured activation energies of eliminations from silanes, halodisilanes and germanes in the gas, r²SCAN+rVV10 with zero-point terms was off by 0.18 eV on average (8%), and missed our mark on the changes between like reactions (0.28 eV off, or about 100% of their mean size). On those molecules ωB97M-V (7%) and CCSD(T) (5%) met our marks. The highest step of one atom's removal didn't predict the measured activation energies of eight whole etches of Si and SiO₂, and missed our mark. Three of those, all by halogens or their atoms, had a stage for which no path to a stable product was found, and the other five were off by 0.8 eV on average (about 80%). These checks, and any counts of repeated searches, are from calculations in our DFT code, another code. The quickest 26 of 28 steps that were searched afresh in both codes had the same sort of outcome, though in one a search found only a part of the path. Their r²SCAN+rVV10 barriers and other energies differed by a mean 0.018 eV (under 2%), and by at most 0.05 eV but for two reaction energies (0.13 and 0.28 eV), whose searches probably found different products. The other 2 weren't compared. RPBE has no dispersion term, so can put a state that dispersion binds, as it does a large adsorbed molecule, far too high. The methods' agreement is therefore also counted without it. A value “on a cluster” is a hybrid's on the slab, corrected to the named method on a cluster that is cut from it, and so isn't independent of that hybrid's."], "members": [{"member": "(OH)", "r²SCAN+rVV10": 1.66, "HSE06-D3(BJ)": 1.8, "rev-vdW-DF2": 1.61, "RPBE": 1.71, "ωB97M-V on a cluster": 1.84}, {"member": "F", "r²SCAN+rVV10": 1.61, "HSE06-D3(BJ)": 1.76, "rev-vdW-DF2": 1.58, "RPBE": 1.7, "ωB97M-V on a cluster": 1.81}], "agreement": {"margin": 0.03, "all methods but RPBE and ωB97M-V on a cluster": {"on_each_member's_sign": {"agree": 2, "disagree": 0}, "on_each_pair's_order": {"agree": 0, "disagree": 0, "too_close_to_tell": 1}}, "all methods": {"on_each_member's_sign": {"agree": 2, "disagree": 0}, "on_each_pair's_order": {"agree": 0, "disagree": 0, "too_close_to_tell": 1}}, "HSE06-D3(BJ) against r²SCAN+rVV10": {"on_each_member's_sign": {"agree": 2, "disagree": 0}, "on_each_pair's_order": {"agree": 1, "disagree": 0}, "mean_difference": 0.145, "mean_absolute_difference_as_percent_of_the_mean_size": 8.9, "mean_absolute_difference_in_changes_between_members_as_percent_of_their_mean_size": 20.0}, "rev-vdW-DF2 against r²SCAN+rVV10": {"on_each_member's_sign": {"agree": 2, "disagree": 0}, "on_each_pair's_order": {"agree": 0, "disagree": 0, "too_close_to_tell": 1}, "mean_difference": -0.04, "mean_absolute_difference_as_percent_of_the_mean_size": 2.4, "mean_absolute_difference_in_changes_between_members_as_percent_of_their_mean_size": 40.0}, "RPBE against r²SCAN+rVV10": {"on_each_member's_sign": {"agree": 2, "disagree": 0}, "on_each_pair's_order": {"agree": 0, "disagree": 0, "too_close_to_tell": 1}, "mean_difference": 0.07, "mean_absolute_difference_as_percent_of_the_mean_size": 4.3, "mean_absolute_difference_in_changes_between_members_as_percent_of_their_mean_size": 80.0}, "ωB97M-V on a cluster against r²SCAN+rVV10": {"on_each_member's_sign": {"agree": 2, "disagree": 0}, "on_each_pair's_order": {"agree": 0, "disagree": 0, "too_close_to_tell": 1}, "mean_difference": 0.19, "mean_absolute_difference_as_percent_of_the_mean_size": 11.6, "mean_absolute_difference_in_changes_between_members_as_percent_of_their_mean_size": 40.0}}}, {"quantity": "the largest rise on the whole way from the reactants to the products, any desorption included, in eV", "methods_and_checks": ["Plane-wave PAW DFT on slabs in VASP 6.6.1, with no zero-point terms. A learned potential proposed the structures, r²SCAN+rVV10 converged them, and any other method is a single point on those. Where 17 saddles from the same search were set against experiments, mostly for small molecules on silicon and metals, r²SCAN+rVV10's energy from the gas was off by 0.38 eV on average (70% of their mean size), and too low in 16. Against seven measured activation energies of eliminations from silanes, halodisilanes and germanes in the gas, r²SCAN+rVV10 with zero-point terms was off by 0.18 eV on average (8%), and missed our mark on the changes between like reactions (0.28 eV off, or about 100% of their mean size). On those molecules ωB97M-V (7%) and CCSD(T) (5%) met our marks. The highest step of one atom's removal didn't predict the measured activation energies of eight whole etches of Si and SiO₂, and missed our mark. Three of those, all by halogens or their atoms, had a stage for which no path to a stable product was found, and the other five were off by 0.8 eV on average (about 80%). These checks, and any counts of repeated searches, are from calculations in our DFT code, another code. The quickest 26 of 28 steps that were searched afresh in both codes had the same sort of outcome, though in one a search found only a part of the path. Their r²SCAN+rVV10 barriers and other energies differed by a mean 0.018 eV (under 2%), and by at most 0.05 eV but for two reaction energies (0.13 and 0.28 eV), whose searches probably found different products. The other 2 weren't compared. RPBE has no dispersion term, so can put a state that dispersion binds, as it does a large adsorbed molecule, far too high. The methods' agreement is therefore also counted without it. A value “on a cluster” is a hybrid's on the slab, corrected to the named method on a cluster that is cut from it, and so isn't independent of that hybrid's."], "members": [{"member": "(OH)", "r²SCAN+rVV10": 1.66, "HSE06-D3(BJ)": 1.8, "rev-vdW-DF2": 1.61, "RPBE": 1.71, "ωB97M-V on a cluster": 1.84}, {"member": "F", "r²SCAN+rVV10": 1.61, "HSE06-D3(BJ)": 1.76, "rev-vdW-DF2": 1.58, "RPBE": 1.7, "ωB97M-V on a cluster": 1.81}], "agreement": {"margin": 0.03, "all methods but RPBE and ωB97M-V on a cluster": {"on_each_member's_sign": {"agree": 2, "disagree": 0}, "on_each_pair's_order": {"agree": 0, "disagree": 0, "too_close_to_tell": 1}}, "all methods": {"on_each_member's_sign": {"agree": 2, "disagree": 0}, "on_each_pair's_order": {"agree": 0, "disagree": 0, "too_close_to_tell": 1}}, "HSE06-D3(BJ) against r²SCAN+rVV10": {"on_each_member's_sign": {"agree": 2, "disagree": 0}, "on_each_pair's_order": {"agree": 1, "disagree": 0}, "mean_difference": 0.145, "mean_absolute_difference_as_percent_of_the_mean_size": 8.9, "mean_absolute_difference_in_changes_between_members_as_percent_of_their_mean_size": 20.0}, "rev-vdW-DF2 against r²SCAN+rVV10": {"on_each_member's_sign": {"agree": 2, "disagree": 0}, "on_each_pair's_order": {"agree": 0, "disagree": 0, "too_close_to_tell": 1}, "mean_difference": -0.04, "mean_absolute_difference_as_percent_of_the_mean_size": 2.4, "mean_absolute_difference_in_changes_between_members_as_percent_of_their_mean_size": 40.0}, "RPBE against r²SCAN+rVV10": {"on_each_member's_sign": {"agree": 2, "disagree": 0}, "on_each_pair's_order": {"agree": 0, "disagree": 0, "too_close_to_tell": 1}, "mean_difference": 0.07, "mean_absolute_difference_as_percent_of_the_mean_size": 4.3, "mean_absolute_difference_in_changes_between_members_as_percent_of_their_mean_size": 80.0}, "ωB97M-V on a cluster against r²SCAN+rVV10": {"on_each_member's_sign": {"agree": 2, "disagree": 0}, "on_each_pair's_order": {"agree": 0, "disagree": 0, "too_close_to_tell": 1}, "mean_difference": 0.19, "mean_absolute_difference_as_percent_of_the_mean_size": 11.6, "mean_absolute_difference_in_changes_between_members_as_percent_of_their_mean_size": 40.0}}}, {"quantity": "the saddle's energy from the gas, in eV", "methods_and_checks": ["Plane-wave PAW DFT on slabs in VASP 6.6.1, with no zero-point terms. A learned potential proposed the structures, r²SCAN+rVV10 converged them, and any other method is a single point on those. Where 17 saddles from the same search were set against experiments, mostly for small molecules on silicon and metals, r²SCAN+rVV10's energy from the gas was off by 0.38 eV on average (70% of their mean size), and too low in 16. Against seven measured activation energies of eliminations from silanes, halodisilanes and germanes in the gas, r²SCAN+rVV10 with zero-point terms was off by 0.18 eV on average (8%), and missed our mark on the changes between like reactions (0.28 eV off, or about 100% of their mean size). On those molecules ωB97M-V (7%) and CCSD(T) (5%) met our marks. The highest step of one atom's removal didn't predict the measured activation energies of eight whole etches of Si and SiO₂, and missed our mark. Three of those, all by halogens or their atoms, had a stage for which no path to a stable product was found, and the other five were off by 0.8 eV on average (about 80%). These checks, and any counts of repeated searches, are from calculations in our DFT code, another code. The quickest 26 of 28 steps that were searched afresh in both codes had the same sort of outcome, though in one a search found only a part of the path. Their r²SCAN+rVV10 barriers and other energies differed by a mean 0.018 eV (under 2%), and by at most 0.05 eV but for two reaction energies (0.13 and 0.28 eV), whose searches probably found different products. The other 2 weren't compared. RPBE has no dispersion term, so can put a state that dispersion binds, as it does a large adsorbed molecule, far too high. The methods' agreement is therefore also counted without it. A value “on a cluster” is a hybrid's on the slab, corrected to the named method on a cluster that is cut from it, and so isn't independent of that hybrid's."], "members": [{"member": "(OH)", "r²SCAN+rVV10": 1.15, "HSE06-D3(BJ)": 1.34, "rev-vdW-DF2": 1.14, "RPBE": 1.63, "ωB97M-V on a cluster": 1.36}, {"member": "F", "r²SCAN+rVV10": 1.15, "HSE06-D3(BJ)": 1.35, "rev-vdW-DF2": 1.16, "RPBE": 1.64, "ωB97M-V on a cluster": 1.39}], "agreement": {"margin": 0.03, "all methods but RPBE and ωB97M-V on a cluster": {"on_each_member's_sign": {"agree": 2, "disagree": 0}, "on_each_pair's_order": {"agree": 0, "disagree": 0, "too_close_to_tell": 1}}, "all methods": {"on_each_member's_sign": {"agree": 2, "disagree": 0}, "on_each_pair's_order": {"agree": 0, "disagree": 0, "too_close_to_tell": 1}}, "HSE06-D3(BJ) against r²SCAN+rVV10": {"on_each_member's_sign": {"agree": 2, "disagree": 0}, "on_each_pair's_order": {"agree": 0, "disagree": 0, "too_close_to_tell": 1}, "mean_difference": 0.195, "mean_absolute_difference_as_percent_of_the_mean_size": 17.0, "mean_absolute_difference_in_changes_between_members_as_percent_of_their_mean_size": null}, "rev-vdW-DF2 against r²SCAN+rVV10": {"on_each_member's_sign": {"agree": 2, "disagree": 0}, "on_each_pair's_order": {"agree": 0, "disagree": 0, "too_close_to_tell": 1}, "mean_difference": 0.0, "mean_absolute_difference_as_percent_of_the_mean_size": 0.9, "mean_absolute_difference_in_changes_between_members_as_percent_of_their_mean_size": null}, "RPBE against r²SCAN+rVV10": {"on_each_member's_sign": {"agree": 2, "disagree": 0}, "on_each_pair's_order": {"agree": 0, "disagree": 0, "too_close_to_tell": 1}, "mean_difference": 0.485, "mean_absolute_difference_as_percent_of_the_mean_size": 42.2, "mean_absolute_difference_in_changes_between_members_as_percent_of_their_mean_size": null}, "ωB97M-V on a cluster against r²SCAN+rVV10": {"on_each_member's_sign": {"agree": 2, "disagree": 0}, "on_each_pair's_order": {"agree": 0, "disagree": 0, "too_close_to_tell": 1}, "mean_difference": 0.225, "mean_absolute_difference_as_percent_of_the_mean_size": 19.6, "mean_absolute_difference_in_changes_between_members_as_percent_of_their_mean_size": null}}}, {"quantity": "the adsorption energy, in eV", "methods_and_checks": ["Plane-wave PAW DFT on slabs in VASP 6.6.1, with no zero-point terms. A learned potential proposed the structures, r²SCAN+rVV10 converged them, and any other method is a single point on those. Where 17 saddles from the same search were set against experiments, mostly for small molecules on silicon and metals, r²SCAN+rVV10's energy from the gas was off by 0.38 eV on average (70% of their mean size), and too low in 16. Against seven measured activation energies of eliminations from silanes, halodisilanes and germanes in the gas, r²SCAN+rVV10 with zero-point terms was off by 0.18 eV on average (8%), and missed our mark on the changes between like reactions (0.28 eV off, or about 100% of their mean size). On those molecules ωB97M-V (7%) and CCSD(T) (5%) met our marks. The highest step of one atom's removal didn't predict the measured activation energies of eight whole etches of Si and SiO₂, and missed our mark. Three of those, all by halogens or their atoms, had a stage for which no path to a stable product was found, and the other five were off by 0.8 eV on average (about 80%). These checks, and any counts of repeated searches, are from calculations in our DFT code, another code. The quickest 26 of 28 steps that were searched afresh in both codes had the same sort of outcome, though in one a search found only a part of the path. Their r²SCAN+rVV10 barriers and other energies differed by a mean 0.018 eV (under 2%), and by at most 0.05 eV but for two reaction energies (0.13 and 0.28 eV), whose searches probably found different products. The other 2 weren't compared. RPBE has no dispersion term, so can put a state that dispersion binds, as it does a large adsorbed molecule, far too high. The methods' agreement is therefore also counted without it. A value “on a cluster” is a hybrid's on the slab, corrected to the named method on a cluster that is cut from it, and so isn't independent of that hybrid's."], "members": [{"member": "(OH)", "r²SCAN+rVV10": -0.5, "HSE06-D3(BJ)": -0.46, "rev-vdW-DF2": -0.47, "RPBE": -0.09, "ωB97M-V on a cluster": -0.47}, {"member": "F", "r²SCAN+rVV10": -0.46, "HSE06-D3(BJ)": -0.41, "rev-vdW-DF2": -0.42, "RPBE": -0.06, "ωB97M-V on a cluster": -0.43}], "agreement": {"margin": 0.03, "all methods but RPBE and ωB97M-V on a cluster": {"on_each_member's_sign": {"agree": 2, "disagree": 0}, "on_each_pair's_order": {"agree": 1, "disagree": 0}}, "all methods": {"on_each_member's_sign": {"agree": 2, "disagree": 0}, "on_each_pair's_order": {"agree": 0, "disagree": 0, "too_close_to_tell": 1}}, "HSE06-D3(BJ) against r²SCAN+rVV10": {"on_each_member's_sign": {"agree": 2, "disagree": 0}, "on_each_pair's_order": {"agree": 1, "disagree": 0}, "mean_difference": 0.045, "mean_absolute_difference_as_percent_of_the_mean_size": 9.4, "mean_absolute_difference_in_changes_between_members_as_percent_of_their_mean_size": 25.0}, "rev-vdW-DF2 against r²SCAN+rVV10": {"on_each_member's_sign": {"agree": 2, "disagree": 0}, "on_each_pair's_order": {"agree": 1, "disagree": 0}, "mean_difference": 0.035, "mean_absolute_difference_as_percent_of_the_mean_size": 7.3, "mean_absolute_difference_in_changes_between_members_as_percent_of_their_mean_size": 25.0}, "RPBE against r²SCAN+rVV10": {"on_each_member's_sign": {"agree": 2, "disagree": 0}, "on_each_pair's_order": {"agree": 0, "disagree": 0, "too_close_to_tell": 1}, "mean_difference": 0.405, "mean_absolute_difference_as_percent_of_the_mean_size": 84.4, "mean_absolute_difference_in_changes_between_members_as_percent_of_their_mean_size": 25.0}, "ωB97M-V on a cluster against r²SCAN+rVV10": {"on_each_member's_sign": {"agree": 2, "disagree": 0}, "on_each_pair's_order": {"agree": 1, "disagree": 0}, "mean_difference": 0.03, "mean_absolute_difference_as_percent_of_the_mean_size": 6.3, "mean_absolute_difference_in_changes_between_members_as_percent_of_their_mean_size": 0.0}}}, {"quantity": "the reaction energy, in eV", "methods_and_checks": ["Plane-wave PAW DFT on slabs in VASP 6.6.1, with no zero-point terms. A learned potential proposed the structures, r²SCAN+rVV10 converged them, and any other method is a single point on those. Where 17 saddles from the same search were set against experiments, mostly for small molecules on silicon and metals, r²SCAN+rVV10's energy from the gas was off by 0.38 eV on average (70% of their mean size), and too low in 16. Against seven measured activation energies of eliminations from silanes, halodisilanes and germanes in the gas, r²SCAN+rVV10 with zero-point terms was off by 0.18 eV on average (8%), and missed our mark on the changes between like reactions (0.28 eV off, or about 100% of their mean size). On those molecules ωB97M-V (7%) and CCSD(T) (5%) met our marks. The highest step of one atom's removal didn't predict the measured activation energies of eight whole etches of Si and SiO₂, and missed our mark. Three of those, all by halogens or their atoms, had a stage for which no path to a stable product was found, and the other five were off by 0.8 eV on average (about 80%). These checks, and any counts of repeated searches, are from calculations in our DFT code, another code. The quickest 26 of 28 steps that were searched afresh in both codes had the same sort of outcome, though in one a search found only a part of the path. Their r²SCAN+rVV10 barriers and other energies differed by a mean 0.018 eV (under 2%), and by at most 0.05 eV but for two reaction energies (0.13 and 0.28 eV), whose searches probably found different products. The other 2 weren't compared. RPBE has no dispersion term, so can put a state that dispersion binds, as it does a large adsorbed molecule, far too high. The methods' agreement is therefore also counted without it. A value “on a cluster” is a hybrid's on the slab, corrected to the named method on a cluster that is cut from it, and so isn't independent of that hybrid's."], "members": [{"member": "(OH)", "r²SCAN+rVV10": 0.4, "HSE06-D3(BJ)": 0.57, "rev-vdW-DF2": 0.47, "RPBE": 0.88, "ωB97M-V on a cluster": 0.45}, {"member": "F", "r²SCAN+rVV10": 0.29, "HSE06-D3(BJ)": 0.48, "rev-vdW-DF2": 0.38, "RPBE": 0.78, "ωB97M-V on a cluster": 0.38}], "agreement": {"margin": 0.03, "all methods but RPBE and ωB97M-V on a cluster": {"on_each_member's_sign": {"agree": 2, "disagree": 0}, "on_each_pair's_order": {"agree": 1, "disagree": 0}}, "all methods": {"on_each_member's_sign": {"agree": 2, "disagree": 0}, "on_each_pair's_order": {"agree": 1, "disagree": 0}}, "HSE06-D3(BJ) against r²SCAN+rVV10": {"on_each_member's_sign": {"agree": 2, "disagree": 0}, "on_each_pair's_order": {"agree": 1, "disagree": 0}, "mean_difference": 0.18, "mean_absolute_difference_as_percent_of_the_mean_size": 52.2, "mean_absolute_difference_in_changes_between_members_as_percent_of_their_mean_size": 18.2}, "rev-vdW-DF2 against r²SCAN+rVV10": {"on_each_member's_sign": {"agree": 2, "disagree": 0}, "on_each_pair's_order": {"agree": 1, "disagree": 0}, "mean_difference": 0.08, "mean_absolute_difference_as_percent_of_the_mean_size": 23.2, "mean_absolute_difference_in_changes_between_members_as_percent_of_their_mean_size": 18.2}, "RPBE against r²SCAN+rVV10": {"on_each_member's_sign": {"agree": 2, "disagree": 0}, "on_each_pair's_order": {"agree": 1, "disagree": 0}, "mean_difference": 0.485, "mean_absolute_difference_as_percent_of_the_mean_size": 140.6, "mean_absolute_difference_in_changes_between_members_as_percent_of_their_mean_size": 9.1}, "ωB97M-V on a cluster against r²SCAN+rVV10": {"on_each_member's_sign": {"agree": 2, "disagree": 0}, "on_each_pair's_order": {"agree": 1, "disagree": 0}, "mean_difference": 0.07, "mean_absolute_difference_as_percent_of_the_mean_size": 20.3, "mean_absolute_difference_in_changes_between_members_as_percent_of_their_mean_size": 36.4}}}]}